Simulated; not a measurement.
{"formula": "GaAs", "space_group": "F-43m", "property": "the optical frequencies, with the atoms that move in each", "method": {"name": "lattice dynamics at Γ, starting from the crystal as relaxed in BLYP", "program": "our DFT code", "run_in": "BLYP", "as_run": ["Our DFT code calculated the vibrations at Γ by perturbation theory in BLYP, for the relaxed crystal."], "in_general": "The harmonic frequencies at the zone centre of the primitive cell are calculated in the ground state's own method and magnetic order, for a metal or an insulator. They leave out the longitudinal shift, anharmonicity and the rest of the zone, so they can't show that a crystal is stable. Against 15 or more crystals' measurements, r²SCAN's and HSE06's highest frequency was typically 2 or 3% off, more if soft. Our DFT code gives the force constants, or VASP the forces on displaced atoms, from which our own scripts take them. The scripts impose the crystal's symmetry and the acoustic sum rule, and find the modes."}, "notes": ["Our DFT code calculated the vibrations at Γ by perturbation theory in BLYP, for the relaxed crystal."], "structure": {"cell": {"a": 5.859}, "sites": [["Ga", "4a", 0, 0, 0], ["As", "4c", 0.25, 0.25, 0.25]], "relaxed_in": "BLYP", "starting_structure": "a measured one from the Crystallography Open Database"}, "values": {"lowest_optical_vibration_at_Γ_in_cm⁻¹": 235, "highest_vibration_at_Γ_without_the_longitudinal_shift_in_cm⁻¹": 235}, "notes_on_the_results": {"notes": ["Optical vibrations at Γ in cm⁻¹: 235 (×3). Its kinetic energy is 52% Ga and 48% As.", "Each element's frequency in cm⁻¹, if one of its atoms moved in every primitive cell, all in step, with the other atoms held, as a root mean square over sites and directions: Ga 169 and As 163. The root mean square of all the frequencies at Γ, with the three acoustic ones as zero, is 166 cm⁻¹."]}, "run_times": {"this_calculation": ["Our DFT code, BLYP DFPT Γ-point phonons with their ground state (2 atoms, 16×16×16 k-mesh): 66 s on 4 vCPUs (Intel Xeon)."]}}